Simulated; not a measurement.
{"material": "amorphous Zr₀.₇Ca₀.₃O₁.₇ on Si₃Ge", "family": "amorphous insulators on silicon, germanium and other cubic channels", "design": {"channel": "Si3Ge", "host": "Zr", "guest": "Ca", "share": 0.3, "nitrogen": 0}, "what": "one cell of amorphous Zr₀.₇Ca₀.₃O₁.₇", "formula": "Ca11Zr26O63", "method": "Quenched from the melt with the learned potential PET-MAD, which also gave the vibrations, and relaxed with its cell in r²SCAN (our DFT code). The gap with vibrations is from one snapshot, so its difference from the gap at rest is noisy. A gap is at Γ. It passes over one filled level for every 20 anions, and up to as many empty ones that are spread over fewer than ten atoms. The optical permittivity is from r²SCAN in VASP.", "check_against_measurements": {"summary": "This method failed its check, against internal photoemission from one group on 12 channels and photoemission from seven groups on silicon. Between channels, a change in the insulator's conduction edge over the channel's valence edge was 0.68 eV off (root mean square), where 0.5 was allowed and predicting no change gives 0.70. A change of insulator was 0.69 eV off for electrons, against 0.64, and 0.87 for holes, against 0.92. Without silica, both were about twice as far off as predicting no change. Against internal photoemission, the conduction edges of insulators other than silica lay 0.5 eV too low on silicon, on average, and 0.5 eV too high on germanium. Barriers for holes were 0.7 eV too high on average, and Al₂O₃'s and HfO₂'s on silicon 0.9 to 2.3 eV too high. Nine of the alloy channels weren't compared, SiGe among them. The channel's gap, which the barrier for electrons subtracts, is unchecked, as are the density, the permittivity and the bonds.", "properties": {}}, "caveats": ["By our own rule, a cell is partly crystallised if its cations' strongest Bragg peak is over half a perfect crystal's. Glassy ones have 0.15 to 0.4 of it, and some lie between.", "The hybrid's gaps of these glasses can miss those of real films by about 2 eV either way. Silica's is 9.9 eV against a measured 8.9 (Afanas'ev and Stesmans, 2000)."], "quench_ps": 13.8, "partly_crystallised": false, "density_g_cm3": 4.57, "optical_permittivity_zz": 4.001, "gap_ev": {"r2scan": 4.39, "hse06": 5.467, "dielectric_dependent_pbe0": 6.234, "dielectric_dependent_pbe0_with_vibrations": 5.989}, "cations": {"Ca": {"anions_around": 6.0, "median_bond_angstrom": 2.366}, "Zr": {"anions_around": 6.038, "median_bond_angstrom": 2.099}}, "largest_force_left_ev_angstrom": 0.046, "structure_from_learned_potential": {"lattice_angstrom": [[11.155, 0.0, 0.0], [0.0, 11.155, 0.0], [0.0, 0.0, 11.155]], "sites_fractional": [["Zr", 0.6142, 0.3139, 0.8004], ["Zr", 0.1647, 0.4517, 0.8931], ["O", 0.9218, 0.3068, 0.5504], ["Ca", 0.4995, 0.5332, 0.2854], ["Ca", 0.1424, 0.413, 0.1701], ["O", 0.2482, 0.0515, 0.9228], ["Zr", 0.8749, 0.014, 0.8314], ["Ca", 0.2066, 0.8883, 0.8082], ["O", 0.0012, 0.5077, 0.854], ["O", 0.3696, 0.8504, 0.2012], ["Zr", 0.546, 0.7945, 0.16], ["O", 0.9031, 0.9933, 0.1839], ["O", 0.7698, 0.0278, 0.4097], ["Ca", 0.7291, 0.5629, 0.535], ["O", 0.045, 0.7528, 0.7396], ["O", 0.1373, 0.6012, 0.276], ["O", 0.2557, 0.3152, 0.8169], ["Zr", 0.1288, 0.1679, 0.8436], ["O", 0.9845, 0.0983, 0.9648], ["O", 0.4998, 0.9298, 0.023], ["Zr", 0.5704, 0.2994, 0.4914], ["Zr", 0.7976, 0.3938, 0.2478], ["O", 0.7543, 0.1494, 0.8449], ["O", 0.7669, 0.4014, 0.8617], ["O", 0.2634, 0.584, 0.8057], ["O", 0.7701, 0.9361, 0.9641], ["O", 0.8701, 0.5747, 0.6774], ["O", 0.3187, 0.9592, 0.6439], ["Zr", 0.3232, 0.9809, 0.0783], ["O", 0.2744, 0.7991, 0.9776], ["Zr", 0.0407, 0.1023, 0.1401], ["O", 0.1067, 0.3022, 0.0022], ["Ca", 0.6869, 0.8385, 0.4228], ["O", 0.4829, 0.3623, 0.6798], ["Ca", 0.1312, 0.7493, 0.1304], ["Zr", 0.2338, 0.517, 0.4138], ["Zr", 0.3248, 0.209, 0.3297], ["Zr", 0.0398, 0.2777, 0.4148], ["O", 0.9485, 0.7496, 0.2365], ["Zr", 0.9469, 0.8469, 0.6102], ["O", 0.273, 0.045, 0.3993], ["O", 0.5257, 0.9366, 0.4903], ["Zr", 0.6165, 0.047, 0.9456], ["Zr", 0.8102, 0.1481, 0.5342], ["Zr", 0.307, 0.3083, 0.641], ["Zr", 0.4887, 0.0294, 0.6239], ["O", 0.1492, 0.963, 0.1419], ["O", 0.1324, 0.2175, 0.2558], ["O", 0.7354, 0.2593, 0.3794], ["O", 0.983, 0.4171, 0.307], ["O", 0.63, 0.428, 0.1735], ["O", 0.8551, 0.0108, 0.6393], ["O", 0.7299, 0.65, 0.8784], ["O", 0.2783, 0.4754, 0.5964], ["O", 0.0716, 0.5572, 0.4956], ["O", 0.6473, 0.1415, 0.1019], ["O", 0.5501, 0.4238, 0.9345], ["Zr", 0.1715, 0.0313, 0.543], ["Ca", 0.8916, 0.2912, 0.9769], ["O", 0.4971, 0.259, 0.3273], ["O", 0.7154, 0.3664, 0.6357], ["Zr", 0.8817, 0.4014, 0.7124], ["O", 0.7972, 0.5441, 0.3486], ["O", 0.7093, 0.6974, 0.1104], ["O", 0.8744, 0.7451, 0.4841], ["O", 0.5513, 0.4751, 0.4716], ["Zr", 0.7566, 0.0887, 0.2401], ["O", 0.9623, 0.7592, 0.9917], ["O", 0.5808, 0.9506, 0.7695], ["O", 0.4117, 0.1937, 0.5346], ["O", 0.232, 0.5396, 0.0336], ["O", 0.6239, 0.7145, 0.6106], ["O", 0.4816, 0.6945, 0.814], ["O", 0.0496, 0.0044, 0.7608], ["O", 0.9861, 0.2734, 0.7904], ["O", 0.011, 0.1063, 0.4622], ["O", 0.1125, 0.8603, 0.5379], ["O", 0.8388, 0.4628, 0.084], ["Ca", 0.3701, 0.8427, 0.4013], ["Zr", 0.3635, 0.6513, 0.9461], ["O", 0.6362, 0.1529, 0.5997], ["O", 0.5433, 0.7309, 0.324], ["O", 0.5174, 0.1835, 0.8852], ["O", 0.3558, 0.1411, 0.1601], ["Zr", 0.9656, 0.6175, 0.3592], ["O", 0.327, 0.6567, 0.4696], ["Zr", 0.8386, 0.8235, 0.1139], ["Ca", 0.4546, 0.5752, 0.6317], ["Zr", 0.68, 0.5288, 0.0152], ["Ca", 0.1781, 0.6569, 0.6319], ["O", 0.8295, 0.8277, 0.7607], ["O", 0.8807, 0.2236, 0.1862], ["O", 0.4916, 0.6319, 0.078], ["O", 0.6875, 0.9102, 0.2125], ["Ca", 0.501, 0.2818, 0.094], ["O", 0.1858, 0.1689, 0.6622], ["O", 0.3169, 0.4132, 0.2835], ["Zr", 0.6388, 0.7747, 0.7715], ["Zr", 0.9135, 0.6703, 0.8392], ["O", 0.2078, 0.3082, 0.4632]]}, "structure_after_r2scan": {"lattice_angstrom": [[11.292, 0.075, -0.056], [0.075, 10.905, -0.073], [-0.056, -0.073, 11.274]], "sites_fractional": [["Zr", 0.6116, 0.3108, 0.8051], ["Zr", 0.1655, 0.4626, 0.8922], ["O", 0.9248, 0.3146, 0.5503], ["Ca", 0.4979, 0.5338, 0.2893], ["Ca", 0.1419, 0.4131, 0.1669], ["O", 0.245, 0.0523, 0.9213], ["Zr", 0.8769, 0.0276, 0.8328], ["Ca", 0.205, 0.8836, 0.808], ["O", 0.998, 0.4989, 0.8492], ["O", 0.3754, 0.8529, 0.1988], ["Zr", 0.5502, 0.7973, 0.16], ["O", 0.9022, 0.9898, 0.1895], ["O", 0.7732, 0.0287, 0.4134], ["Ca", 0.7336, 0.5548, 0.5325], ["O", 0.0416, 0.7485, 0.7354], ["O", 0.1391, 0.601, 0.2759], ["O", 0.2495, 0.3223, 0.8131], ["Zr", 0.1272, 0.1695, 0.8449], ["O", 0.9861, 0.0984, 0.9736], ["O", 0.5014, 0.9296, 0.0222], ["Zr", 0.5636, 0.2927, 0.4948], ["Zr", 0.7945, 0.3969, 0.2485], ["O", 0.7421, 0.1545, 0.8479], ["O", 0.7618, 0.404, 0.8645], ["O", 0.2577, 0.5974, 0.8063], ["O", 0.7762, 0.9417, 0.9641], ["O", 0.8626, 0.5696, 0.6805], ["O", 0.3185, 0.9531, 0.6435], ["Zr", 0.3238, 0.9783, 0.0742], ["O", 0.2802, 0.8016, 0.9768], ["Zr", 0.0375, 0.095, 0.1464], ["O", 0.1046, 0.3112, 0.9924], ["Ca", 0.6901, 0.8362, 0.4221], ["O", 0.4837, 0.36, 0.6793], ["Ca", 0.1328, 0.7441, 0.1265], ["Zr", 0.2347, 0.5159, 0.4107], ["Zr", 0.3217, 0.2059, 0.3247], ["Zr", 0.0395, 0.2812, 0.4154], ["O", 0.9498, 0.7465, 0.2314], ["Zr", 0.9472, 0.8544, 0.6127], ["O", 0.2733, 0.0405, 0.3959], ["O", 0.5264, 0.9294, 0.4936], ["Zr", 0.6184, 0.0473, 0.9496], ["Zr", 0.8058, 0.1573, 0.5368], ["Zr", 0.3055, 0.3093, 0.6414], ["Zr", 0.487, 0.0237, 0.6261], ["O", 0.1524, 0.9585, 0.1396], ["O", 0.13, 0.2183, 0.2544], ["O", 0.7324, 0.2627, 0.3805], ["O", 0.9814, 0.4211, 0.3057], ["O", 0.6289, 0.4296, 0.1743], ["O", 0.8594, 0.0236, 0.643], ["O", 0.7328, 0.6549, 0.8816], ["O", 0.2822, 0.4796, 0.5946], ["O", 0.0759, 0.5598, 0.4929], ["O", 0.6473, 0.1431, 0.1064], ["O", 0.5463, 0.4273, 0.9349], ["Zr", 0.1761, 0.0314, 0.54], ["Ca", 0.8932, 0.2966, 0.9819], ["O", 0.4929, 0.2502, 0.3336], ["O", 0.7186, 0.3481, 0.637], ["Zr", 0.8779, 0.3934, 0.7178], ["O", 0.7976, 0.5511, 0.3483], ["O", 0.7106, 0.6993, 0.1095], ["O", 0.879, 0.7486, 0.4857], ["O", 0.5552, 0.4728, 0.4725], ["Zr", 0.7562, 0.0907, 0.2454], ["O", 0.964, 0.7529, 0.9906], ["O", 0.5793, 0.9502, 0.7726], ["O", 0.4072, 0.1869, 0.5412], ["O", 0.2373, 0.544, 0.0342], ["O", 0.6283, 0.7094, 0.6102], ["O", 0.4863, 0.6904, 0.8113], ["O", 0.0487, 0.0008, 0.7683], ["O", 0.9628, 0.2436, 0.7918], ["O", 0.0174, 0.1072, 0.4595], ["O", 0.1116, 0.8615, 0.5414], ["O", 0.835, 0.4649, 0.0871], ["Ca", 0.3762, 0.8417, 0.3949], ["Zr", 0.3712, 0.6516, 0.9431], ["O", 0.6322, 0.1438, 0.594], ["O", 0.5469, 0.7315, 0.3212], ["O", 0.5138, 0.1851, 0.8924], ["O", 0.3535, 0.1437, 0.1566], ["Zr", 0.9668, 0.6206, 0.3592], ["O", 0.3341, 0.6539, 0.4596], ["Zr", 0.8411, 0.8223, 0.11], ["Ca", 0.4594, 0.5779, 0.6241], ["Zr", 0.6786, 0.5311, 0.0148], ["Ca", 0.1805, 0.664, 0.6262], ["O", 0.8293, 0.8325, 0.7583], ["O", 0.8798, 0.2251, 0.1907], ["O", 0.4961, 0.6332, 0.0756], ["O", 0.6889, 0.9125, 0.2141], ["Ca", 0.4984, 0.2839, 0.0943], ["O", 0.1824, 0.1697, 0.6639], ["O", 0.3158, 0.4089, 0.2806], ["Zr", 0.6414, 0.7728, 0.7697], ["Zr", 0.9125, 0.6711, 0.8344], ["O", 0.2079, 0.308, 0.4624]]}, "run_times": ["r²SCAN and HSE06 on the channel's crystal in our DFT code (8 atoms): 120 s on 16 vCPUs (Intel Xeon).", "melt, quench and vibrations of the glass with PET-MAD, 6 runs (100 atoms): 851 to 1,569 s each on 4 vCPUs (AMD EPYC, Intel Xeon).", "r²SCAN relaxation of the glass in our DFT code, 6 runs (100 atoms): 178 to 319 s each on 16 vCPUs (Intel Xeon).", "levels of the glass in our DFT code, once with HSE06 and twice with dielectric-dependent PBE0, 6 runs (100 atoms): 159 to 782 s each on 16 vCPUs (AMD EPYC, Intel Xeon).", "melt and quench of the insulator on the channel with PET-MAD, 10 runs (220 atoms): 408 to 1,580 s each on 16 vCPUs (AMD EPYC, Intel Xeon).", "r²SCAN relaxation of the stack in our DFT code, 10 runs (220 atoms): 159 to 404 s each on 16 vCPUs (AMD EPYC, Intel Xeon)."]}